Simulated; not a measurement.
{"formula": "Mg2SiO4", "space_group": "P-3m1", "property": "spin–orbit splittings at the band edges", "method": {"name": "r²SCAN with spin–orbit coupling", "program": "dft", "known_error": "In our tests on 11 semiconductors with no atom heavier than tellurium, r²SCAN's split-off energies were typically 5% under the measured ones (in Carrier and Wei, arXiv:cond-mat/0403409), while its gaps are usually too narrow, and its spin splittings have had only one test against measurement (Sakano et al., arXiv:1205.3005)."}, "notes": ["The bands, and so the gap, were made self-consistent with spin–orbit coupling, with no atom moved.", "The crystal has an inversion, which with time reversal keeps every level twofold, so no band's spins are split.", "The remaining notes are on the crystal's structure and ground state.", "A real form can lie above another if it is made at high pressure or temperature. DFT can also misrank two forms, as r²SCAN puts rutile above anatase, and hcp Co above bcc.", "The gap in r²SCAN is typically 20 to 30% too narrow, by our tests."], "structure": {"cell": {"a": 5.939, "c": 4.777}, "sites": [["Mg", "1a", 0, 0, 0], ["Mg", "3f", 0.5, 0, 0.5], ["Si", "2d", "1/3", "2/3", 0.073], ["O", "2d", "1/3", "2/3", 0.735], ["O", "6i", 0.1884, 0.8116, 0.2233]], "relaxed_in": "r²SCAN", "starting_structure": "a calculated one from the Materials Project"}, "values": {"r²SCAN_gap_without_the_coupling_eV": 5.62, "r²SCAN_gap_with_the_coupling_eV": 5.62, "valence_top_at": "Γ", "conduction_bottom_at": "Γ", "valence_spin_splitting_meV": 0, "valence_spin_splitting_coefficient_α_eV_Å": 0, "conduction_spin_splitting_meV": 0, "conduction_spin_splitting_coefficient_α_eV_Å": 0}, "measured": ["Measured on Mg2SiO4 (forsterite, Pnma): band gap 8.7 eV (300 K, normal-incidence specular reflectance).", "Measured on Mg2SiO4 (forsterite, Pnma): band gap 7.8 eV.", "Measured on Mg2SiO4 (forsterite, Pnma): band gap 8.4 eV (single crystal)."], "ground_state": {"method": "r²SCAN", "program": "dft", "energy_above_hull_meV_per_atom": 66, "magnetic_order": "none"}, "notes_on_the_results": {"notes": ["Without the coupling, neither edge is a threefold level that lies clear of the other bands, so no split-off energy is given.", "The remaining notes are on the crystal's structure and ground state.", "The crystal lies 66 meV per atom above another structure of this formula, a measured one (COD 9014297) in space group Pnma."]}, "run_times": {"this_property": ["r²SCAN+SOC single point with band energies (14 atoms, 80 k-points, with a search for the band edges): 49 s on 16 vCPUs (Intel Xeon)."]}}